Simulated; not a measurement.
{"formula": "BaYAgTe3", "space_group": "Cmcm", "property": "point defect", "of": {"defect": "N on Te's site", "site": ["Te", "4c", 0, 0.0797, 0.25]}, "method": {"name": "HSE06 supercell at one k-point, with the atoms held where r²SCAN+rVV10 left them after a search in PBEsol, and corrected for its size", "program": "VASP 6.6.1, with our DFT code for the band gap and the permittivities, and pydefect 0.10.1 for the correction", "known_error": "Only two deep acceptors' levels were checked, which were 0.06 and 0.13 eV deeper than measured."}, "notes": ["Charges from +1 to −1 were calculated, in a supercell of 48 atoms whose images lie 10.1 Å apart. There, at one mean-value k-point, away from Γ, VASP relaxed eleven defect structures with PBEsol, and then, with r²SCAN+rVV10, the best at each charge that the defect held. A relaxation stops, often at its first step in the second functional, once it is predicted to gain under 4 meV more in the first or 8 meV in the second, and that gain is counted. One that runs out of steps may have up to 50 meV left. The size correction (after Kumagai and Oba) uses a static permittivity of 13.5 to 16.9 by axis. Of two sites it is on the one that is lowest at a charge of −1, by 0.04 eV in PBEsol. Its other charges were started only there, and on another site its levels may differ.", "Only the nearest neighbours are listed, so longer bonds may be left out.", "A shallow level's depth isn't the hybrid's own, since the model takes its mass and permittivity from the study in r²SCAN.", "The remaining notes are on the crystal's structure and ground state.", "r²SCAN+rVV10 puts Cu's and Ag's filled d levels too high, so such a compound's gap is typically 0.6 to 1.1 eV too narrow, and can close.", "With spin–orbit coupling a gap in r²SCAN+rVV10 is usually too narrow, so it needn't be nearer the real one than the gap without."], "caution": "Some of these results are doubtful; see the notes after them.", "values": {"host_band_gap_eV": 1.36, "stable_charges": [0, -1], "transition_levels": [{"charges": "0/-1", "above_valence_band_eV": 0.02, "below_conduction_band_eV": 1.34, "kind": "shallow acceptor"}]}, "structure": {"cell": {"a": 4.505, "b": 14.955, "c": 11.417}, "sites": [["Ag", "4c", 0, 0.4683, 0.25], ["Ba", "4c", 0, 0.7551, 0.25], ["Y", "4a", 0, 0, 0], ["Te", "4c", 0, 0.0797, 0.25], ["Te", "8f", 0, 0.3608, 0.0509]], "relaxed_in": "r²SCAN+rVV10", "starting_structure": "a measured one from the Crystallography Open Database"}, "ground_state": {"method": "r²SCAN+rVV10", "program": "our DFT code", "energy_above_hull_meV_per_atom": 0, "magnetic_order": "none"}, "notes_on_the_results": {"notes": ["VASP then ran HSE06 on two of the defect's structures and on the perfect cell, with the atoms held. Those are the states that were stable in r²SCAN or might become so, and the hybrid hasn't tested any other charge. The valence-band top is the perfect cell's highest level, moved by r²SCAN's step from its k-point to the true top, and the gap of 1.4 eV is HSE06's by our DFT code. These values leave out spin–orbit coupling, which narrows the ground state's gap by 0.23 eV.", "As the Fermi level rises through the gap, the defect's charge goes from 0 to −1. (0/−1) is shallow: no deeper state of its hole was found, and a hydrogen-like model with a calculated band mass of 0.39 free-electron masses binds it by roughly 0.022 eV. No positive state was found to be stable in the gap.", "Counting from the valence-band top, the study from r²SCAN+rVV10's energies, in the same gap, has (0/−1) shallow, about 0.022 eV from the valence-band top by a hydrogen-like model.", "At a charge of −1, it has 2 Y at 2.19 Å, 2 Ag at 2.52 Å and 2 Ba at 3.35 to 3.61 Å, where Te had 2 Ag at 2.80 Å, 2 Y at 3.09 Å and 2 Ba at 3.46 Å, and lies 0.3 Å off the site, and 2 Y atoms have moved 0.8 Å towards the defect's site.", "In HSE06 some of the charge is in a band at a charge of 0, so that state is left out.", "These further numbers aren't settled. A state at a charge of 0 isn't counted, since some of the charge is in a band. If it is counted, then by HSE06's own states, at 0 and −1, (0/−1) lies 0.16 eV inside the valence band. The energy of so spread a hole depends on the cell. At its one k-point, the perfect crystal's highest filled level lies 0.30 eV below the valence-band top, and the hole gains up to 0.09 eV by exchange with itself."]}, "run_times": {"this_property": ["Our DFT code, r²SCAN single point, 2 runs (12 atoms): 11 s (24 k-points) and 41 s (120 k-points) on 4 vCPUs.", "Our DFT code, r²SCAN single point with band energies (12 atoms, 24 k-points, bands at 49 k-points): 8 s on 16 vCPUs (AMD EPYC).", "Our DFT code, r²SCAN single point with band energies, 2 runs (12 atoms): 25 s (24 k-points, bands at 8 k-points) and 41 s (81 k-points, bands at 4 k-points) on 4 vCPUs (Intel Xeon).", "Our DFT code, HSE06 single point (12 atoms, 48 k-points): 76 s on 32 vCPUs (AMD EPYC).", "Our DFT code, r²SCAN DFPT Γ-point phonons, permittivity and Born charges with their ground state (12 atoms, 81 k-points, further k-points of its own for the field's response): 1.9 min on 16 vCPUs (AMD EPYC).", "pydefect, finite-size charge corrections, 11 runs: 2 s each on 4 vCPUs (AMD EPYC), summing to 22 s.", "Its runs, timed or not, include those on the perfect crystal, and the semilocal search for the defect's structures."]}}